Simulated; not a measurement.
{"formula": "TiNb2In", "space_group": "P4/mmm", "property": "orbital make-up of the electronic states", "method": {"name": "r²SCAN, with Löwdin's projections of the states", "program": "our DFT code", "known_error": "In our tests on 61 crystals, our DFT code and VASP agreed within 0.05 eV on a centre and 1 point on a share nine times in ten, but another choice of orbitals often changes a share by 10 to 60% of itself, and typically moves a centre by 0.1 eV, or by 0.3 for an early metal's d and 0.7 for a metal's p."}, "notes": ["Our DFT code projects the states on free atoms' orbitals, made orthogonal by Löwdin's method, and our own script averages over energy, so counts and shares are approximate.", "A shell's centre is the mean energy of the middle 80% of its filled states, over all its element's atoms, and its marks are the means around their 10% and 90% points. Its count includes its share of the bonds, so a formally empty shell has one too.", "Energies are from the Fermi level, and states are counted down to −17 eV. A shell may have gaps between its marks, so its centre is a mean and needn't be a level. Weight in a distant band can pull a mark far out, and the centre too.", "Densities of states are of both spins, and are converged to about 5%, except beside narrow peaks and in dips. Those at the Fermi level are averaged over about 0.1 eV, so beside a steep edge they take in its tail.", "The rest of the states lies in shells that aren't named, such as most elements' outer s, or in no orbital, as between the atoms. Most metals' empty p shells aren't projected on, so their neighbours' counts and shares take in part of that weight.", "These states are calculated without spin–orbit coupling, which would split In 5p."], "values": {"filled_shells": {"Ti 3d": {"electrons_per_atom": 2.8, "centre_eV": -1.32, "lower_mark_eV": -3.5, "upper_mark_eV": -0.2}, "Nb 4d": {"electrons_per_atom": 4.3, "centre_eV": -1.73, "lower_mark_eV": -3.8, "upper_mark_eV": -0.4}, "In 5s": {"electrons_per_atom": 1.0, "centre_eV": -6.53, "lower_mark_eV": -7.6, "upper_mark_eV": -4.3}, "In 5p": {"electrons_per_atom": 2.5, "centre_eV": -2.57, "lower_mark_eV": -4.5, "upper_mark_eV": -0.9}}, "states_at_the_fermi_level_per_eV_per_atom": 1.06, "mean_states_per_eV_per_atom_in_ranges_from_the_fermi_level": {"−1.5 to 0 eV": 1.03, "−0.3 to 0 eV": 0.91, "0 to 0.3 eV": 0.88, "0 to 1.5 eV": 0.73}, "shares_at_the_fermi_level_percent": {"Nb 4d": 51, "Ti 3d": 36, "In 5p": 6, "In 5s": 1, "the rest": 6}, "states_at_the_fermi_level_per_eV_per_atom_of_its_element": {"Ti 3d": 1.51, "Nb 4d": 1.09, "In 5s": 0.028, "In 5p": 0.28}}, "structure": {"cell": {"a": 4.001, "c": 4.58}, "sites": [["Ti", "1a", 0, 0, 0], ["Nb", "2e", 0, 0.5, 0.5], ["In", "1c", 0.5, 0.5, 0]], "relaxed_in": "r²SCAN", "starting_structure": "a calculated one from the Alexandria database"}, "ground_state": {"method": "r²SCAN", "program": "our DFT code", "energy_above_hull_meV_per_atom": 27, "magnetic_order": "none"}, "notes_on_the_results": {"notes": ["Within 1.5 eV of the Fermi level the density of states, per eV and atom and averaged over about 0.1 eV, is highest (1.40) at −0.60 eV. It stays above half of that from −2.48 to +0.28 eV, which reaches beyond those 1.5 eV. Within 1.5 eV of the Fermi level it is lowest (0.55) at +0.75 eV."]}, "run_times": {"this_property": ["Our DFT code, r²SCAN single point with density of states (4 atoms, 648 k-points, 3,584-point k-mesh for the density of states): 22 s on 4 vCPUs (AMD EPYC)."]}}